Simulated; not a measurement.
{"formula": "Ba2AgZn4Si3", "space_group": "P-4m2", "property": "orbital make-up of the electronic states", "method": {"name": "r²SCAN, with Löwdin's projections of the states", "program": "our DFT code", "known_error": "In our tests on 61 crystals, our DFT code and VASP agreed within 0.05 eV on a centre and 1 point on a share nine times in ten, but another choice of orbitals often changes a share by 10 to 60% of itself, and typically moves a centre by 0.1 eV, or by 0.3 for an early metal's d and 0.7 for a metal's p."}, "notes": ["Our DFT code projects the states on free atoms' orbitals, made orthogonal by Löwdin's method, and our own script averages over energy, so counts and shares are approximate.", "A shell's centre is the mean energy of the middle 80% of its filled states, over all its element's atoms, and its marks are the means around their 10% and 90% points. Its count includes its share of the bonds, so a formally empty shell has one too.", "In our tests against measurement (in arXiv:1505.05245 and arXiv:2007.11150), r²SCAN put the d states of Zn and Cd 1.6 to 3.2 eV too high.", "Energies are from the Fermi level, and states are counted down to −12 eV, or −17 for Ba 5p, Zn 3d and Si 3p. A shell may have gaps between its marks, so its centre is a mean and needn't be a level. Weight in a distant band can pull a mark far out, and the centre too.", "Densities of states are of both spins, and are converged to about 5%, except beside narrow peaks and in dips. Those at the Fermi level are averaged over about 0.1 eV, so beside a steep edge they take in its tail.", "The rest of the states lies in shells that aren't named, such as most elements' outer s, or in no orbital, as between the atoms. Most metals' empty p shells aren't projected on, so their neighbours' counts and shares take in part of that weight.", "The empty d shell of Ba is projected on for the shares, and not for the counts.", "The d shell of Ba is wide enough to take in part of the neighbours' states, so its weight at the Fermi level can be too high.", "These states are calculated without spin–orbit coupling, which would split Ba 5p."], "structure": {"cell": {"a": 4.48, "c": 10.463}, "sites": [["Ba", "2g", 0, 0.5, 0.2553], ["Ag", "1a", 0, 0, 0], ["Zn", "1c", 0.5, 0.5, 0.5], ["Zn", "1d", 0, 0, 0.5], ["Zn", "2g", 0, 0.5, 0.8716], ["Si", "1b", 0.5, 0.5, 0], ["Si", "2g", 0, 0.5, 0.6284]], "relaxed_in": "r²SCAN", "starting_structure": "a calculated one from the Alexandria database"}, "values": {"filled_shells": {"Ba 5p": {"electrons_per_atom": 6.0, "centre_eV": -13.54, "lower_mark_eV": -13.7, "upper_mark_eV": -12.4}, "Ag 4d": {"electrons_per_atom": 9.9, "centre_eV": -5.36, "lower_mark_eV": -6.5, "upper_mark_eV": -4.4}, "Zn 3d": {"electrons_per_atom": 10.0, "centre_eV": -7.63, "lower_mark_eV": -7.9, "upper_mark_eV": -7.2}, "Si 3p": {"electrons_per_atom": 4.0, "centre_eV": -2.55, "lower_mark_eV": -6.2, "upper_mark_eV": -0.8}}, "states_at_the_fermi_level_per_eV_per_atom": 0.32, "mean_states_per_eV_per_atom_in_ranges_from_the_fermi_level": {"−1.5 to 0 eV": 0.34, "−0.3 to 0 eV": 0.22, "0 to 0.3 eV": 0.42, "0 to 1.5 eV": 0.27}, "shares_at_the_fermi_level_percent": {"Ba 5d": 35, "Si 3p": 24, "Zn 3d": 1, "Ag 4d": 1, "the rest": 39}, "states_at_the_fermi_level_per_eV_per_atom_of_its_element": {"Ba 5d": 0.56, "Ag 4d": 0.027, "Zn 3d": 0.008, "Si 3p": 0.25}}, "ground_state": {"method": "r²SCAN", "program": "our DFT code", "energy_above_hull_meV_per_atom": 61, "magnetic_order": "none"}, "notes_on_the_results": {"notes": ["Within 1.5 eV of the Fermi level the density of states, per eV and atom and averaged over about 0.1 eV, is highest (0.52) at the lower end of that range. Within 1.5 eV of the Fermi level it is lowest (0.15) at +1.15 eV."]}, "run_times": {"this_property": ["Our DFT code, r²SCAN single point with density of states, 2 runs (10 atoms, 256 k-points, 1,575-point k-mesh for the density of states): 30 to 31 s each on 16 vCPUs (AMD EPYC).", "Of these, the runs added for the analysis of the shells (methods run: r²SCAN) used 8.3 vCPU-minutes.", "Of these, the runs added for the analysis of the Fermi level (methods run: r²SCAN) used 8.0 vCPU-minutes.", "A calculation may also rest on runs that weren't added for it."]}}